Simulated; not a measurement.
{"material": "amorphous ZrO₂ on GaSb", "family": "amorphous insulators on silicon, germanium and other cubic channels", "design": {"channel": "GaSb", "host": "Zr", "guest": null, "share": 0.3, "nitrogen": 0}, "what": "one periodic stack of amorphous ZrO₂ and GaSb(001), with two interfaces", "formula": "Ga48Zr50O112Sb40", "method": "A stack is periodic, with two abrupt interfaces on GaSb(001), and has no native oxide, interlayer, hydrogen or fixed charge. Both of the channel's faces end in Ga. The insulator has just enough extra anions to take the electrons of the faces' cut bonds. The insulator was melted and quenched between the faces by the learned potential PET-MAD, with every mass set to 25 u, under restraints that keep the channel whole, its back bonds free of anions, the anions apart and the film unpolarised. Then r²SCAN relaxed it for up to about eight steps at one k-point, with the channel's inner planes held, and lined up the two sides by the potentials at their atoms. The insulator's edges are medians over 6 cells of the glass alone, which PET-MAD quenched and r²SCAN relaxed. They are from PBE0 with 1/ε∞ of exact exchange, in one snapshot of PET-MAD's zero-point and 300 K vibrations. The channel's edges are HSE06's at r²SCAN's lattice, with the valence edge raised as spin–orbit coupling raises r²SCAN's. The code is our DFT code, but for the channel's lattice and spin–orbit shift and the glass's ε∞, which are VASP's.", "check_against_measurements": {"summary": "This method failed its check, against internal photoemission from one group on 12 channels and photoemission from seven groups on silicon. Between channels, a change in the insulator's conduction edge over the channel's valence edge was 0.68 eV off (root mean square), where 0.5 was allowed and predicting no change gives 0.70. A change of insulator was 0.69 eV off for electrons, against 0.64, and 0.87 for holes, against 0.92. Without silica, both were about twice as far off as predicting no change. Against internal photoemission, the conduction edges of insulators other than silica lay 0.5 eV too low on silicon, on average, and 0.5 eV too high on germanium. Barriers for holes were 0.7 eV too high on average, and Al₂O₃'s and HfO₂'s on silicon 0.9 to 2.3 eV too high. Nine of the alloy channels weren't compared, SiGe among them. The channel's gap, which the barrier for electrons subtracts, is unchecked, as are the density, the permittivity and the bonds.", "properties": {}}, "caveats": ["The potential feels no long-range field, and it sets where the ions near the interface end up, and so the interface's dipole. Melting eight pairs again in r²SCAN moved their mean barriers by up to 0.7 eV, and the standard errors leave that out.", "A stack has a gap if r²SCAN gives it over 0.3 eV at its one k-point. The others are averaged in, and the mean is unsound if they are the majority.", "By our own rule, a cell is partly crystallised if its cations' strongest Bragg peak is over half a perfect crystal's. Glassy ones have 0.15 to 0.4 of it, and some lie between.", "The hybrid's gaps of these glasses can miss those of real films by about 2 eV either way. Silica's is 9.9 eV against a measured 8.9 (Afanas'ev and Stesmans, 2000)."], "this_stack": {"electron_barrier_ev": 1.404, "hole_barrier_ev": 3.528, "r2scan_gap_at_one_k_point_ev": 1.002}, "mean_of_all_stacks": {"electron_barrier_ev": 1.634, "hole_barrier_ev": 3.298, "percent_with_a_gap": 100.0}, "partly_crystallised": false, "strongest_bragg_peak_of_the_cations": 0.21, "mean_atom_of_the_channel_faces": {"bonds_to_insulator_anions": 2.125, "bonds_to_insulator_cations": 0.0, "bonds_along_the_face": 0.0, "share_with_under_four_bonds": 0.0}, "largest_force_left_ev_angstrom": 0.194, "quench_ps": 13.8, "structure_from_learned_potential": {"lattice_angstrom": [[12.272, 0.0, 0.0], [0.0, 12.272, 0.0], [0.0, 0.0, 32.602]], "sites_fractional": [["Ga", 0.0365, 0.0395, 0.4744], ["Ga", 0.2388, 0.2303, 0.4619], ["Ga", 0.0193, 0.5058, 0.4612], ["Ga", 0.1963, 0.7125, 0.476], ["Ga", 0.5035, 0.0255, 0.4919], ["Ga", 0.8191, 0.3057, 0.4821], ["Ga", 0.5445, 0.5157, 0.471], ["Ga", 0.7263, 0.7234, 0.4683], ["Sb", 0.1365, 0.3745, 0.4167], ["Sb", 0.385, 0.111, 0.426], ["Sb", 0.1241, 0.8762, 0.426], ["Sb", 0.3786, 0.6283, 0.4319], ["Sb", 0.6525, 0.3751, 0.4264], ["Sb", 0.8815, 0.1369, 0.4313], ["Sb", 0.6192, 0.8862, 0.4323], ["Sb", 0.8763, 0.6273, 0.4212], ["Ga", 0.9992, 0.249, 0.3767], ["Ga", 0.2511, 0.9942, 0.3774], ["Ga", 0.0018, 0.7562, 0.3765], ["Ga", 0.2637, 0.5097, 0.3772], ["Ga", 0.5087, 0.2512, 0.3803], ["Ga", 0.7508, 0.0018, 0.3813], ["Ga", 0.4993, 0.7552, 0.3812], ["Ga", 0.7537, 0.5021, 0.375], ["Sb", 0.125, 0.125, 0.3294], ["Sb", 0.375, 0.375, 0.3294], ["Sb", 0.125, 0.625, 0.3294], ["Sb", 0.375, 0.875, 0.3294], ["Sb", 0.625, 0.125, 0.3294], ["Sb", 0.875, 0.375, 0.3294], ["Sb", 0.625, 0.625, 0.3294], ["Sb", 0.875, 0.875, 0.3294], ["Ga", 0.0, 0.0, 0.2823], ["Ga", 0.25, 0.25, 0.2823], ["Ga", 0.0, 0.5, 0.2823], ["Ga", 0.25, 0.75, 0.2823], ["Ga", 0.5, 0.0, 0.2823], ["Ga", 0.75, 0.25, 0.2823], ["Ga", 0.5, 0.5, 0.2823], ["Ga", 0.75, 0.75, 0.2823], ["Sb", 0.125, 0.375, 0.2353], ["Sb", 0.375, 0.125, 0.2353], ["Sb", 0.125, 0.875, 0.2353], ["Sb", 0.375, 0.625, 0.2353], ["Sb", 0.625, 0.375, 0.2353], ["Sb", 0.875, 0.125, 0.2353], ["Sb", 0.625, 0.875, 0.2353], ["Sb", 0.875, 0.625, 0.2353], ["Ga", 0.0, 0.25, 0.1882], ["Ga", 0.25, 0.0, 0.1882], ["Ga", 0.0, 0.75, 0.1882], ["Ga", 0.25, 0.5, 0.1882], ["Ga", 0.5, 0.25, 0.1882], ["Ga", 0.75, 0.0, 0.1882], ["Ga", 0.5, 0.75, 0.1882], ["Ga", 0.75, 0.5, 0.1882], ["Sb", 0.125, 0.125, 0.1412], ["Sb", 0.375, 0.375, 0.1412], ["Sb", 0.125, 0.625, 0.1412], ["Sb", 0.375, 0.875, 0.1412], ["Sb", 0.625, 0.125, 0.1412], ["Sb", 0.875, 0.375, 0.1412], ["Sb", 0.625, 0.625, 0.1412], ["Sb", 0.875, 0.875, 0.1412], ["Ga", 0.0003, 0.0017, 0.0917], ["Ga", 0.2506, 0.2473, 0.0894], ["Ga", 0.0038, 0.5011, 0.0934], ["Ga", 0.2327, 0.7643, 0.0927], ["Ga", 0.5, 0.9984, 0.091], ["Ga", 0.742, 0.2563, 0.0927], ["Ga", 0.5008, 0.5015, 0.0934], ["Ga", 0.7479, 0.7512, 0.0961], ["Sb", 0.1345, 0.3912, 0.0419], ["Sb", 0.3695, 0.1174, 0.037], ["Sb", 0.1237, 0.8933, 0.0394], ["Sb", 0.3741, 0.6402, 0.0519], ["Sb", 0.6273, 0.386, 0.0414], ["Sb", 0.8776, 0.1436, 0.0458], ["Sb", 0.6527, 0.8932, 0.0498], ["Sb", 0.8757, 0.6293, 0.0498], ["Ga", 0.978, 0.2975, 0.9997], ["Ga", 0.2807, 0.9843, 0.973], ["Ga", 0.9573, 0.7881, 0.0028], ["Ga", 0.2823, 0.5098, 0.9977], ["Ga", 0.4737, 0.2825, 0.9971], ["Ga", 0.7902, 0.0275, 0.9867], ["Ga", 0.52, 0.7623, 0.0139], ["Ga", 0.784, 0.4943, 0.9974], ["O", 0.5362, 0.3732, 0.7114], ["O", 0.6788, 0.8334, 0.9273], ["O", 0.9502, 0.0682, 0.7981], ["O", 0.9421, 0.2263, 0.6803], ["O", 0.3054, 0.2695, 0.5112], ["O", 0.9051, 0.5808, 0.7989], ["O", 0.2502, 0.4771, 0.7335], ["O", 0.7224, 0.3631, 0.6515], ["O", 0.6868, 0.0388, 0.7964], ["O", 0.506, 0.4155, 0.5098], ["O", 0.0098, 0.2354, 0.5587], ["Zr", 0.0247, 0.0908, 0.9151], ["Zr", 0.5066, 0.3504, 0.7711], ["O", 0.0535, 0.2161, 0.7581], ["O", 0.76, 0.2722, 0.5349], ["Zr", 0.6469, 0.9277, 0.837], ["Zr", 0.4078, 0.4951, 0.6947], ["Zr", 0.1331, 0.5558, 0.6949], ["Zr", 0.1929, 0.9068, 0.754], ["Zr", 0.8555, 0.8885, 0.5488], ["Zr", 0.1288, 0.8937, 0.5579], ["O", 0.1853, 0.0432, 0.5609], ["Zr", 0.975, 0.1877, 0.6177], ["Zr", 0.3034, 0.626, 0.7704], ["O", 0.111, 0.5957, 0.4893], ["Zr", 0.7275, 0.6201, 0.5575], ["O", 0.0931, 0.8517, 0.8008], ["Zr", 0.6323, 0.1801, 0.9188], ["O", 0.9146, 0.358, 0.613], ["Zr", 0.4297, 0.0668, 0.786], ["Zr", 0.9736, 0.6746, 0.6199], ["O", 0.9355, 0.1955, 0.8754], ["O", 0.4155, 0.6572, 0.8205], ["O", 0.8241, 0.439, 0.7278], ["O", 0.5236, 0.5244, 0.8987], ["O", 0.6473, 0.0527, 0.9628], ["O", 0.8729, 0.4528, 0.887], ["Zr", 0.942, 0.1172, 0.7303], ["O", 0.9552, 0.7401, 0.9473], ["O", 0.9987, 0.2344, 0.948], ["Zr", 0.7675, 0.013, 0.6414], ["O", 0.3353, 0.6622, 0.6003], ["O", 0.4622, 0.8225, 0.8965], ["O", 0.7944, 0.1526, 0.6065], ["O", 0.6882, 0.556, 0.8063], ["O", 0.603, 0.0371, 0.6079], ["O", 0.2854, 0.0321, 0.7623], ["Zr", 0.0648, 0.9152, 0.6635], ["O", 0.084, 0.5356, 0.9272], ["O", 0.7599, 0.0175, 0.5311], ["O", 0.6228, 0.6857, 0.8619], ["O", 0.5885, 0.2787, 0.5916], ["O", 0.7894, 0.7602, 0.5207], ["Zr", 0.646, 0.6666, 0.9226], ["O", 0.178, 0.063, 0.9387], ["O", 0.6808, 0.8072, 0.7989], ["O", 0.2766, 0.725, 0.8852], ["O", 0.5071, 0.0198, 0.7289], ["O", 0.3116, 0.6486, 0.699], ["Zr", 0.2942, 0.2699, 0.6449], ["O", 0.2821, 0.9509, 0.8566], ["O", 0.9745, 0.5474, 0.6646], ["O", 0.6701, 0.3562, 0.7906], ["O", 0.1554, 0.3219, 0.8143], ["O", 0.9442, 0.3989, 0.4955], ["O", 0.2337, 0.4506, 0.6496], ["O", 0.9947, 0.9568, 0.5208], ["O", 0.3747, 0.3951, 0.9802], ["O", 0.9048, 0.7848, 0.8047], ["Zr", 0.6754, 0.1351, 0.5572], ["O", 0.307, 0.5711, 0.9434], ["Zr", 0.2183, 0.5249, 0.5946], ["Zr", 0.8665, 0.3089, 0.9145], ["O", 0.2509, 0.8399, 0.9597], ["Zr", 0.3624, 0.7416, 0.9406], ["Zr", 0.992, 0.4102, 0.5576], ["O", 0.1578, 0.3899, 0.5634], ["O", 0.4281, 0.3752, 0.6487], ["O", 0.6304, 0.4998, 0.5839], ["O", 0.8031, 0.9165, 0.8595], ["O", 0.4664, 0.4, 0.8315], ["O", 0.1173, 0.6558, 0.7447], ["Zr", 0.9108, 0.3982, 0.6802], ["O", 0.0358, 0.6486, 0.8642], ["O", 0.8206, 0.6677, 0.603], ["O", 0.3617, 0.1534, 0.8337], ["O", 0.8236, 0.7047, 0.8859], ["O", 0.1268, 0.1272, 0.8624], ["Zr", 0.5665, 0.875, 0.5877], ["O", 0.6484, 0.938, 0.678], ["O", 0.877, 0.3038, 0.8076], ["O", 0.5512, 0.1899, 0.7807], ["Zr", 0.535, 0.559, 0.8366], ["O", 0.4503, 0.8651, 0.9792], ["O", 0.75, 0.249, 0.9491], ["Zr", 0.4035, 0.4159, 0.9189], ["Zr", 0.9357, 0.5898, 0.9135], ["O", 0.8391, 0.8788, 0.9854], ["O", 0.0494, 0.5591, 0.581], ["O", 0.8296, 0.0104, 0.7012], ["Zr", 0.4403, 0.3087, 0.5453], ["O", 0.2141, 0.8586, 0.6951], ["Zr", 0.9572, 0.9258, 0.8291], ["Zr", 0.0253, 0.2133, 0.8219], ["O", 0.892, 0.4063, 0.9734], ["O", 0.5802, 0.7088, 0.5775], ["O", 0.0595, 0.4071, 0.7122], ["O", 0.7139, 0.2328, 0.8686], ["O", 0.6419, 0.1423, 0.6807], ["Zr", 0.1882, 0.5865, 0.8845], ["O", 0.1393, 0.2086, 0.6218], ["O", 0.9589, 0.0217, 0.6315], ["O", 0.8749, 0.0327, 0.937], ["Zr", 0.3119, 0.3176, 0.8367], ["O", 0.3298, 0.2673, 0.8968], ["Zr", 0.2884, 0.7603, 0.6491], ["Zr", 0.1827, 0.2039, 0.5543], ["Zr", 0.3649, 0.8216, 0.8425], ["Zr", 0.8565, 0.8609, 0.9204], ["O", 0.5169, 0.2856, 0.9393], ["Zr", 0.1829, 0.3212, 0.7458], ["O", 0.9868, 0.8134, 0.5796], ["O", 0.3749, 0.4642, 0.5743], ["O", 0.2906, 0.4588, 0.8735], ["O", 0.3459, 0.3025, 0.7731], ["O", 0.5145, 0.928, 0.5359], ["O", 0.3929, 0.0334, 0.9324], ["O", 0.3309, 0.2311, 0.5857], ["O", 0.5263, 0.6764, 0.9643], ["Zr", 0.5725, 0.2858, 0.6588], ["O", 0.4449, 0.5234, 0.7571], ["O", 0.0004, 0.9306, 0.8879], ["Zr", 0.7396, 0.3711, 0.59], ["O", 0.4803, 0.932, 0.816], ["O", 0.4439, 0.8812, 0.6328], ["O", 0.7514, 0.8901, 0.599], ["O", 0.5356, 0.1558, 0.522], ["O", 0.7876, 0.1687, 0.7491], ["Zr", 0.772, 0.6948, 0.8251], ["Zr", 0.2871, 0.0912, 0.8876], ["O", 0.1807, 0.8663, 0.6186], ["Zr", 0.8134, 0.4481, 0.7866], ["O", 0.2423, 0.2388, 0.701], ["O", 0.5887, 0.0351, 0.8845], ["O", 0.2089, 0.7961, 0.5227], ["O", 0.4941, 0.5876, 0.6572], ["O", 0.8271, 0.4855, 0.5561], ["Zr", 0.5414, 0.9403, 0.9353], ["Zr", 0.4833, 0.5762, 0.598], ["O", 0.3003, 0.7938, 0.7792], ["O", 0.7631, 0.5781, 0.9498], ["O", 0.1559, 0.6524, 0.6413], ["O", 0.1328, 0.1499, 0.4906], ["Zr", 0.0427, 0.6791, 0.8015], ["O", 0.194, 0.5975, 0.8161], ["O", 0.6495, 0.6104, 0.4957], ["Zr", 0.5032, 0.0196, 0.6657], ["Zr", 0.7232, 0.2099, 0.8071], ["Zr", 0.6812, 0.0441, 0.7305], ["O", 0.4337, 0.1654, 0.6572], ["O", 0.9803, 0.7877, 0.6664], ["O", 0.0568, 0.9912, 0.7205]]}, "structure_after_r2scan": {"lattice_angstrom": [[12.272, 0.0, 0.0], [0.0, 12.272, 0.0], [0.0, 0.0, 32.602]], "sites_fractional": [["Ga", 0.0322, 0.0342, 0.4731], ["Ga", 0.233, 0.2269, 0.4598], ["Ga", 0.0161, 0.5053, 0.4608], ["Ga", 0.1946, 0.71, 0.4757], ["Ga", 0.5003, 0.0206, 0.4889], ["Ga", 0.8118, 0.3045, 0.4807], ["Ga", 0.5387, 0.514, 0.4703], ["Ga", 0.7225, 0.722, 0.4674], ["Sb", 0.1332, 0.3747, 0.4164], ["Sb", 0.3821, 0.1099, 0.4251], ["Sb", 0.1237, 0.8742, 0.4261], ["Sb", 0.3755, 0.6278, 0.4327], ["Sb", 0.6499, 0.3762, 0.4259], ["Sb", 0.8796, 0.1366, 0.4311], ["Sb", 0.6188, 0.8864, 0.432], ["Sb", 0.8736, 0.6272, 0.4214], ["Ga", 0.9976, 0.2481, 0.3762], ["Ga", 0.2497, 0.9926, 0.3768], ["Ga", 0.0005, 0.7556, 0.3764], ["Ga", 0.2629, 0.5091, 0.377], ["Ga", 0.5074, 0.2507, 0.3798], ["Ga", 0.7512, 0.0026, 0.3808], ["Ga", 0.4969, 0.7544, 0.3811], ["Ga", 0.7534, 0.5016, 0.3743], ["Sb", 0.125, 0.125, 0.3294], ["Sb", 0.375, 0.375, 0.3294], ["Sb", 0.125, 0.625, 0.3294], ["Sb", 0.375, 0.875, 0.3294], ["Sb", 0.625, 0.125, 0.3294], ["Sb", 0.875, 0.375, 0.3294], ["Sb", 0.625, 0.625, 0.3294], ["Sb", 0.875, 0.875, 0.3294], ["Ga", 0.0, 0.0, 0.2823], ["Ga", 0.25, 0.25, 0.2823], ["Ga", 0.0, 0.5, 0.2823], ["Ga", 0.25, 0.75, 0.2823], ["Ga", 0.5, 0.0, 0.2823], ["Ga", 0.75, 0.25, 0.2823], ["Ga", 0.5, 0.5, 0.2823], ["Ga", 0.75, 0.75, 0.2823], ["Sb", 0.125, 0.375, 0.2353], ["Sb", 0.375, 0.125, 0.2353], ["Sb", 0.125, 0.875, 0.2353], ["Sb", 0.375, 0.625, 0.2353], ["Sb", 0.625, 0.375, 0.2353], ["Sb", 0.875, 0.125, 0.2353], ["Sb", 0.625, 0.875, 0.2353], ["Sb", 0.875, 0.625, 0.2353], ["Ga", 0.0, 0.25, 0.1882], ["Ga", 0.25, 0.0, 0.1882], ["Ga", 0.0, 0.75, 0.1882], ["Ga", 0.25, 0.5, 0.1882], ["Ga", 0.5, 0.25, 0.1882], ["Ga", 0.75, 0.0, 0.1882], ["Ga", 0.5, 0.75, 0.1882], ["Ga", 0.75, 0.5, 0.1882], ["Sb", 0.125, 0.125, 0.1412], ["Sb", 0.375, 0.375, 0.1412], ["Sb", 0.125, 0.625, 0.1412], ["Sb", 0.375, 0.875, 0.1412], ["Sb", 0.625, 0.125, 0.1412], ["Sb", 0.875, 0.375, 0.1412], ["Sb", 0.625, 0.625, 0.1412], ["Sb", 0.875, 0.875, 0.1412], ["Ga", 0.9996, 0.0025, 0.0918], ["Ga", 0.2536, 0.2447, 0.0897], ["Ga", 0.0057, 0.4997, 0.094], ["Ga", 0.235, 0.7628, 0.0928], ["Ga", 0.4986, 1.0, 0.0911], ["Ga", 0.7419, 0.2554, 0.0927], ["Ga", 0.5023, 0.499, 0.0935], ["Ga", 0.7491, 0.7509, 0.0961], ["Sb", 0.1362, 0.3883, 0.0431], ["Sb", 0.3681, 0.1135, 0.0364], ["Sb", 0.1216, 0.8897, 0.039], ["Sb", 0.3735, 0.6356, 0.0518], ["Sb", 0.6265, 0.3828, 0.0408], ["Sb", 0.8737, 0.1381, 0.0459], ["Sb", 0.6479, 0.8896, 0.0492], ["Sb", 0.8784, 0.6285, 0.0502], ["Ga", 0.9816, 0.2886, 0.0029], ["Ga", 0.2667, 0.9741, 0.974], ["Ga", 0.9569, 0.7836, 0.002], ["Ga", 0.2811, 0.5061, 0.9979], ["Ga", 0.472, 0.2777, 0.9977], ["Ga", 0.7807, 0.0171, 0.9888], ["Ga", 0.5191, 0.7526, 0.0129], ["Ga", 0.7861, 0.4913, 0.9994], ["O", 0.5273, 0.3696, 0.7093], ["O", 0.6749, 0.8295, 0.9288], ["O", 0.9398, 0.0652, 0.798], ["O", 0.9347, 0.2216, 0.6785], ["O", 0.2976, 0.2669, 0.5094], ["O", 0.8932, 0.5731, 0.7989], ["O", 0.2421, 0.4687, 0.7317], ["O", 0.7106, 0.3586, 0.6493], ["O", 0.685, 0.0309, 0.7934], ["O", 0.4998, 0.4141, 0.5094], ["O", 0.999, 0.2314, 0.5567], ["Zr", 0.0172, 0.0882, 0.9145], ["Zr", 0.4975, 0.3385, 0.7681], ["O", 0.0432, 0.2111, 0.7571], ["O", 0.7505, 0.2686, 0.5332], ["Zr", 0.6373, 0.9297, 0.836], ["Zr", 0.3997, 0.4919, 0.6936], ["Zr", 0.1244, 0.5502, 0.6933], ["Zr", 0.1792, 0.8982, 0.7523], ["Zr", 0.8485, 0.8849, 0.5483], ["Zr", 0.1221, 0.8906, 0.5565], ["O", 0.1756, 0.0411, 0.5602], ["Zr", 0.9639, 0.1835, 0.6155], ["Zr", 0.2946, 0.6189, 0.7695], ["O", 0.1072, 0.595, 0.4896], ["Zr", 0.7173, 0.6165, 0.556], ["O", 0.0777, 0.8442, 0.7983], ["Zr", 0.6272, 0.1757, 0.9178], ["O", 0.905, 0.3534, 0.6117], ["Zr", 0.4155, 0.0632, 0.7825], ["Zr", 0.9637, 0.6699, 0.6187], ["O", 0.9325, 0.2012, 0.8769], ["O", 0.4086, 0.6487, 0.8193], ["O", 0.8145, 0.4341, 0.7257], ["O", 0.5082, 0.5015, 0.8967], ["O", 0.6426, 0.0483, 0.9616], ["O", 0.8706, 0.4519, 0.8892], ["Zr", 0.9321, 0.1133, 0.7282], ["O", 0.9552, 0.7401, 0.946], ["O", 0.0003, 0.2279, 0.9505], ["Zr", 0.7561, 0.0097, 0.6398], ["O", 0.3253, 0.6576, 0.5992], ["O", 0.4593, 0.8178, 0.8945], ["O", 0.7836, 0.1506, 0.6053], ["O", 0.6765, 0.5482, 0.8047], ["O", 0.5928, 0.0332, 0.6061], ["O", 0.269, 0.0245, 0.7618], ["Zr", 0.0537, 0.9102, 0.6612], ["O", 0.0798, 0.5308, 0.9253], ["O", 0.7521, 0.0133, 0.5306], ["O", 0.618, 0.6611, 0.8649], ["O", 0.5779, 0.2751, 0.5895], ["O", 0.783, 0.7575, 0.5202], ["Zr", 0.6513, 0.6651, 0.9244], ["O", 0.1683, 0.053, 0.9379], ["O", 0.6612, 0.7958, 0.8037], ["O", 0.2758, 0.7148, 0.8835], ["O", 0.491, 0.015, 0.7258], ["O", 0.3005, 0.6424, 0.698], ["Zr", 0.2818, 0.2665, 0.6424], ["O", 0.2744, 0.9408, 0.8567], ["O", 0.9656, 0.5431, 0.6634], ["O", 0.659, 0.3484, 0.7888], ["O", 0.1481, 0.3152, 0.8122], ["O", 0.937, 0.3972, 0.4945], ["O", 0.2182, 0.4447, 0.6465], ["O", 0.9875, 0.9509, 0.5195], ["O", 0.3704, 0.3885, 0.9815], ["O", 0.8904, 0.7771, 0.805], ["Zr", 0.666, 0.131, 0.5553], ["O", 0.3028, 0.5633, 0.9431], ["Zr", 0.2078, 0.5217, 0.5922], ["Zr", 0.8724, 0.3126, 0.9193], ["O", 0.2494, 0.8282, 0.9585], ["Zr", 0.3605, 0.7321, 0.939], ["Zr", 0.9817, 0.4061, 0.5559], ["O", 0.1473, 0.3862, 0.5611], ["O", 0.4152, 0.3735, 0.6477], ["O", 0.6212, 0.4966, 0.5833], ["O", 0.7926, 0.9157, 0.8594], ["O", 0.4547, 0.3886, 0.8274], ["O", 0.1053, 0.6472, 0.7435], ["Zr", 0.9029, 0.3936, 0.6786], ["O", 0.0309, 0.6458, 0.8627], ["O", 0.8116, 0.6654, 0.6014], ["O", 0.3554, 0.1434, 0.8331], ["O", 0.8164, 0.7024, 0.8862], ["O", 0.1194, 0.1224, 0.8616], ["Zr", 0.5567, 0.8708, 0.5856], ["O", 0.6366, 0.9386, 0.6769], ["O", 0.8663, 0.2991, 0.8066], ["O", 0.5469, 0.1781, 0.7754], ["Zr", 0.5244, 0.5456, 0.8363], ["O", 0.4493, 0.8527, 0.9781], ["O", 0.7445, 0.2512, 0.9461], ["Zr", 0.3921, 0.4036, 0.9193], ["Zr", 0.9339, 0.5916, 0.9128], ["O", 0.8378, 0.8725, 0.9852], ["O", 0.0387, 0.5549, 0.5798], ["O", 0.8172, 0.0085, 0.6994], ["Zr", 0.4315, 0.3047, 0.543], ["O", 0.2021, 0.8512, 0.6937], ["Zr", 0.9439, 0.9205, 0.8278], ["Zr", 0.0168, 0.2087, 0.8215], ["O", 0.8934, 0.3983, 0.9774], ["O", 0.5699, 0.7046, 0.5763], ["O", 0.0501, 0.4022, 0.711], ["O", 0.6972, 0.2179, 0.865], ["O", 0.6277, 0.1424, 0.6787], ["Zr", 0.1838, 0.579, 0.8819], ["O", 0.1284, 0.206, 0.6197], ["O", 0.9473, 0.0174, 0.6293], ["O", 0.87, 0.0286, 0.938], ["Zr", 0.3041, 0.3066, 0.8351], ["O", 0.3197, 0.2553, 0.8958], ["Zr", 0.2781, 0.7559, 0.6476], ["Zr", 0.1733, 0.2011, 0.5518], ["Zr", 0.3601, 0.8158, 0.8407], ["Zr", 0.8525, 0.8608, 0.9204], ["O", 0.5085, 0.2755, 0.9396], ["Zr", 0.1732, 0.3134, 0.7439], ["O", 0.9802, 0.8118, 0.5798], ["O", 0.3649, 0.4599, 0.5731], ["O", 0.2806, 0.4469, 0.8725], ["O", 0.3382, 0.2833, 0.7707], ["O", 0.5072, 0.9255, 0.534], ["O", 0.3824, 0.0233, 0.9332], ["O", 0.3211, 0.228, 0.5838], ["O", 0.5256, 0.6651, 0.9633], ["Zr", 0.5602, 0.2835, 0.656], ["O", 0.4347, 0.5154, 0.7556], ["O", 0.9907, 0.9277, 0.8861], ["Zr", 0.7291, 0.3672, 0.5881], ["O", 0.4705, 0.9315, 0.8133], ["O", 0.4343, 0.8773, 0.631], ["O", 0.7412, 0.8856, 0.5983], ["O", 0.5282, 0.1517, 0.5201], ["O", 0.7804, 0.1665, 0.7463], ["Zr", 0.7594, 0.6854, 0.8259], ["Zr", 0.28, 0.0821, 0.8876], ["O", 0.1733, 0.8632, 0.6175], ["Zr", 0.801, 0.4421, 0.7843], ["O", 0.2289, 0.2319, 0.6983], ["O", 0.5781, 0.0276, 0.8843], ["O", 0.2056, 0.7925, 0.523], ["O", 0.4842, 0.585, 0.6559], ["O", 0.8164, 0.4815, 0.5548], ["Zr", 0.5332, 0.9358, 0.9352], ["Zr", 0.4732, 0.5721, 0.5966], ["O", 0.289, 0.7864, 0.7785], ["O", 0.7682, 0.5758, 0.9517], ["O", 0.1461, 0.649, 0.64], ["O", 0.1275, 0.1465, 0.4892], ["Zr", 0.0296, 0.6723, 0.8001], ["O", 0.1844, 0.5891, 0.8143], ["O", 0.6443, 0.6094, 0.4946], ["Zr", 0.4903, 0.0169, 0.663], ["Zr", 0.718, 0.2036, 0.8052], ["Zr", 0.6669, 0.0462, 0.7281], ["O", 0.421, 0.1634, 0.6548], ["O", 0.9706, 0.7825, 0.6655], ["O", 0.0444, 0.9844, 0.7185]]}, "definitions": "The barrier for holes is the channel's valence edge less the insulator's, and that for electrons is the insulator's conduction edge less the channel's. By our own rule, the glass's valence edge passes over one filled level for every 20 anions, which in oxides usually puts it 0.2 to 0.7 eV under the highest, and with nitrogen can put it further. Its conduction edge passes over up to as many empty levels that are spread over fewer than ten atoms.", "run_times": ["r²SCAN and HSE06 on the channel's crystal in our DFT code (8 atoms): 64 s on 16 vCPUs (AMD EPYC).", "melt, quench and vibrations of the glass with PET-MAD, 6 runs (99 atoms): 888 to 1,535 s each on 4 vCPUs (AMD EPYC, Intel Xeon).", "r²SCAN relaxation of the glass in our DFT code, 6 runs (99 atoms): 70 to 394 s each on 16 vCPUs (AMD EPYC, Intel Xeon).", "levels of the glass in our DFT code, once with HSE06 and twice with dielectric-dependent PBE0, 6 runs (99 atoms): 195 to 486 s each on 16 vCPUs (AMD EPYC, Intel Xeon).", "melt and quench of the insulator on the channel with PET-MAD, 10 runs (250 atoms): 532 to 1,293 s each on 16 vCPUs (AMD EPYC, Intel Xeon).", "r²SCAN relaxation of the stack in our DFT code, 10 runs (250 atoms): 265 to 673 s each on 16 vCPUs (AMD EPYC, Intel Xeon)."]}